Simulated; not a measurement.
{"formula": "BiCuF5", "space_group": "C2/c", "property": "infrared spectrum", "method": {"name": "r²SCAN, from the harmonic vibrations at Γ and the Born charges, with those charges from Berry phases, and with the electronic permittivity in HSE06", "program": "dft", "known_error": "In our tests of r²SCAN on 200 measured infrared and Raman lines of 41 crystals, half of the frequencies were within 1.6% and nine in ten within 7%, soft ones worst, but no intensity was compared with a measurement; none of those tests was on a magnet."}, "notes": ["In our tests HSE06's electronic permittivity was 5% below the measured one in MnO, and 7 to 25% below PBEsol+U's in four oxides.", "By symmetry, the optical modes are 8Ag + 10Bg, seen in Raman spectra alone; and 10Au + 11Bu, seen in infrared spectra alone.", "Only a few kinds of bond are examined in naming a mode's motion, so it may also stretch others.", "The lines are at their harmonic, transverse frequencies, and a negative one is imaginary. Stability away from Γ wasn't calculated. Intensities are areas, averaged over directions and for a mole of the formula as it's written. A relative one has the largest as 100, and is null where symmetry forbids the line. Brackets give the direction of the field that is absorbed. Only the main shares of the kinetic energy are given.", "The values leave out spin–orbit coupling.", "The remaining notes are on the crystal's structure and ground state.", "r²SCAN can choose the wrong magnetic order, or give one to a crystal that really has none."], "caution": "Some of these results are doubtful; see the notes after them.", "structure": {"cell": {"a": 8.967, "b": 7.137, "c": 7.422, "beta": 114.39}, "sites": [["Bi", "4e", 0, 0.4433, 0.25], ["Cu", "4a", 0, 0, 0], ["F", "4e", 0, 0.0879, 0.25], ["F", "8f", 0.0063, 0.321, 0.949], ["F", "8f", 0.2289, 0.0183, 0.6192]], "relaxed_in": "r²SCAN", "starting_structure": "a calculated one from the Alexandria database"}, "values": {"infrared_active_lines": 21, "strongest_line_cm-1": null, "as_calculated_for_the_unstable_structure": {"strongest_line_cm-1": 464, "its_intensity_km_per_mol": 970, "total_intensity_km_per_mol": 2580, "highest_polar_longitudinal_frequency_cm-1": 628, "lines": [{"frequency_cm-1": -29, "symmetry": "Bg", "relative_intensity": null, "raman_active": true, "kinetic_energy": "F 99%"}, {"frequency_cm-1": 36, "symmetry": "Bg", "relative_intensity": null, "raman_active": true, "kinetic_energy": "F 97%"}, {"frequency_cm-1": 53, "symmetry": "Ag", "relative_intensity": null, "raman_active": true, "kinetic_energy": "F 92%"}, {"frequency_cm-1": 64, "symmetry": "Bu (⊥ b)", "relative_intensity": 0, "raman_active": false, "kinetic_energy": "Cu 37%, F 37%, Bi 26%"}, {"frequency_cm-1": 80, "symmetry": "Bu (⊥ b)", "relative_intensity": 0, "raman_active": false, "kinetic_energy": "F 79%, Cu 18%"}, {"frequency_cm-1": 92, "symmetry": "Ag", "relative_intensity": null, "raman_active": true, "kinetic_energy": "Bi 82%, F 18%"}, {"frequency_cm-1": 94, "symmetry": "Au (∥ b)", "relative_intensity": 0, "raman_active": false, "kinetic_energy": "F 85%"}, {"frequency_cm-1": 114, "symmetry": "Bg", "relative_intensity": null, "raman_active": true, "kinetic_energy": "Bi 94%"}, {"frequency_cm-1": 117, "symmetry": "Bu (⊥ b)", "relative_intensity": 42, "raman_active": false, "kinetic_energy": "F 82%"}, {"frequency_cm-1": 134, "symmetry": "Au (∥ b)", "relative_intensity": 0, "raman_active": false, "kinetic_energy": "F 56%, Cu 27%, Bi 17%"}, {"frequency_cm-1": 143, "symmetry": "Ag", "relative_intensity": null, "raman_active": true, "kinetic_energy": "F 94%"}, {"frequency_cm-1": 144, "symmetry": "Bu (⊥ b)", "relative_intensity": 7, "raman_active": false, "kinetic_energy": "Cu 50%, F 48%"}, {"frequency_cm-1": 148, "symmetry": "Au (∥ b)", "relative_intensity": 10, "raman_active": false, "kinetic_energy": "F 55%, Cu 45%"}, {"frequency_cm-1": 152, "symmetry": "Ag", "relative_intensity": null, "raman_active": true, "kinetic_energy": "F 100%"}, {"frequency_cm-1": 154, "symmetry": "Bg", "relative_intensity": null, "raman_active": true, "kinetic_energy": "Bi 83%, F 17%"}, {"frequency_cm-1": 170, "symmetry": "Bu (⊥ b)", "relative_intensity": 8, "raman_active": false, "kinetic_energy": "F 69%, Cu 25%"}, {"frequency_cm-1": 172, "symmetry": "Au (∥ b)", "relative_intensity": 2, "raman_active": false, "kinetic_energy": "F 88%"}, {"frequency_cm-1": 176, "symmetry": "Bu (⊥ b)", "relative_intensity": 13, "raman_active": false, "kinetic_energy": "F 66%, Bi 24%"}, {"frequency_cm-1": 181, "symmetry": "Ag", "relative_intensity": null, "raman_active": true, "kinetic_energy": "F 98%"}, {"frequency_cm-1": 185, "symmetry": "Bg", "relative_intensity": null, "raman_active": true, "kinetic_energy": "F 94%"}, {"frequency_cm-1": 195, "symmetry": "Bu (⊥ b)", "relative_intensity": 5, "raman_active": false, "kinetic_energy": "F 62%, Cu 36%"}, {"frequency_cm-1": 217, "symmetry": "Bg", "relative_intensity": null, "raman_active": true, "kinetic_energy": "F 93%"}, {"frequency_cm-1": 222, "symmetry": "Au (∥ b)", "relative_intensity": 16, "raman_active": false, "kinetic_energy": "F 59%, Cu 31%"}, {"frequency_cm-1": 234, "symmetry": "Au (∥ b)", "relative_intensity": 9, "raman_active": false, "kinetic_energy": "F 49%, Cu 49%"}, {"frequency_cm-1": 243, "symmetry": "Bg", "relative_intensity": null, "raman_active": true, "kinetic_energy": "F 98%"}, {"frequency_cm-1": 261, "symmetry": "Ag", "relative_intensity": null, "raman_active": true, "kinetic_energy": "F 100%"}, {"frequency_cm-1": 266, "symmetry": "Bu (⊥ b)", "relative_intensity": 2, "raman_active": false, "kinetic_energy": "F 54%, Cu 37%"}, {"frequency_cm-1": 275, "symmetry": "Bg", "relative_intensity": null, "raman_active": true, "kinetic_energy": "F 99%", "motion": "stretches Cu–F"}, {"frequency_cm-1": 278, "symmetry": "Au (∥ b)", "relative_intensity": 4, "raman_active": false, "kinetic_energy": "F 82%"}, {"frequency_cm-1": 291, "symmetry": "Au (∥ b)", "relative_intensity": 10, "raman_active": false, "kinetic_energy": "Cu 74%, F 26%", "motion": "stretches Cu–F"}, {"frequency_cm-1": 296, "symmetry": "Bu (⊥ b)", "relative_intensity": 15, "raman_active": false, "kinetic_energy": "F 98%"}, {"frequency_cm-1": 348, "symmetry": "Ag", "relative_intensity": null, "raman_active": true, "kinetic_energy": "F 99%"}, {"frequency_cm-1": 361, "symmetry": "Bg", "relative_intensity": null, "raman_active": true, "kinetic_energy": "F 98%"}, {"frequency_cm-1": 412, "symmetry": "Au (∥ b)", "relative_intensity": 5, "raman_active": false, "kinetic_energy": "F 91%"}, {"frequency_cm-1": 454, "symmetry": "Bu (⊥ b)", "relative_intensity": 16, "raman_active": false, "kinetic_energy": "F 83%, Cu 17%", "motion": "stretches Cu–F"}, {"frequency_cm-1": 464, "symmetry": "Bu (⊥ b)", "relative_intensity": 100, "raman_active": false, "kinetic_energy": "F 71%, Cu 29%", "motion": "stretches Cu–F"}, {"frequency_cm-1": 501, "symmetry": "Bg", "relative_intensity": null, "raman_active": true, "kinetic_energy": "F 99%", "motion": "stretches Cu–F"}, {"frequency_cm-1": 528, "symmetry": "Ag", "relative_intensity": null, "raman_active": true, "kinetic_energy": "F 100%", "motion": "stretches Cu–F"}, {"frequency_cm-1": 562, "symmetry": "Au (∥ b)", "relative_intensity": 1, "raman_active": false, "kinetic_energy": "F 84%, Cu 16%", "motion": "stretches Cu–F"}]}}, "ground_state": {"method": "r²SCAN", "program": "dft", "energy_above_hull_meV_per_atom": 55, "magnetic_order": "antiferromagnetic"}, "notes_on_the_results": {"notes": ["No line or strength counts as a value, since the structure is unstable.", "The Born charges, as means over directions and each element's atoms, are 4.30 for Bi, 2.42 for Cu and −1.34 for F. A line's dipole needn't follow from the mean Born charges, since their principal values run from 1.82 to 2.88 for Cu and from −2.95 to −0.44 for F.", "An imaginary frequency means that in r²SCAN the crystal would distort along that vibration. Moving the atoms along the vibration at 29i cm⁻¹ would lower the space group to P-1.", "The remaining notes are on the crystal's structure and ground state.", "Without a U, the gap in r²SCAN of a compound with moments on an open d shell can be several times too narrow."]}, "run_times": {"this_property": ["r²SCAN finite-difference Γ-point phonons with their ground state (28 atoms, 60 k-points, spin-polarised): 11 min on 16 vCPUs (AMD EPYC).", "r²SCAN single point with Berry-phase polarisation, 22 runs (28 atoms, 150 k-points, spin-polarised): 24 s to 2.8 min each on 16 vCPUs (AMD EPYC), summing to 37 min.", "HSE06 single point (28 atoms, 3×3×3 k-mesh, spin-polarised): 65 s on 16 vCPUs (AMD EPYC).", "HSE06 DFPT permittivity and Born charges with their ground state (28 atoms, 3×3×3 k-mesh, further k-points of its own for the field's response, spin-polarised): 11 min on 32 vCPUs (AMD EPYC).", "Together these used 19 vCPU-hours."]}}